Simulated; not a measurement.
{"formula": "AgCu4F8", "space_group": "C2/m", "property": "magnetic moments under pressure", "method": {"name": "r²SCAN, from cells of slightly less and more volume with the shape and atoms relaxed, at 0 K", "program": "dft", "known_error": "In our tests of r²SCAN on three strongly magnetic metals, the net moment's fall with pressure was within 12% of the measured one in two of them, but three times too small in YFe₂, and in 29 crystals whose d ln m/d ln V was 1 or more, another meta-GGA found no magnetic order in half, and typically differed by a factor of two in the rest."}, "notes": ["The remaining notes are on the crystal's structure and ground state.", "Without a U, r²SCAN can turn an insulating oxide or halide with moments into a metal.", "r²SCAN can give a metal moments that are too large, or that the real one lacks, and can choose the wrong order."], "caution": "The crystal's structure or ground state is in some doubt; see the notes after the results.", "values": {"log_moment_slope_with_log_volume": 0.02, "hydrostatic_bulk_modulus_GPa": 19.8}, "structure": {"cell": {"a": 11.123, "b": 5.921, "c": 7.401, "beta": 128.03}, "sites": [["Ag", "2a", 0, 0, 0], ["Cu", "4h", 0, 0.2531, 0.5], ["Cu", "4i", 0.2672, 0, 0.0067], ["F", "4i", 0.0094, 0, 0.338], ["F", "4i", 0.492, 0, 0.6668], ["F", "8j", 0.2315, 0.2419, 0.1558]], "relaxed_in": "r²SCAN", "starting_structure": "a calculated one from the Alexandria database"}, "ground_state": {"method": "r²SCAN", "program": "dft", "energy_above_hull_meV_per_atom": 128, "magnetic_order": "ferromagnetic", "kind_of_order_is_decided_in_this_method": false}, "notes_on_the_results": {"notes": ["With 2% less and more volume (steps of 0.02 in ln V), and the shape and atoms relaxed, in the same magnetic order, the pressure changes by +0.41 and −0.38 GPa, which is a bulk modulus of 19.8 GPa. Each 1% of volume changes a by 0.76%, b by 0.04% and c by 0.55%, and the angles too.", "The integral of the spin density's size, which is 0.25 μB per atom, changes by −0.04% when squeezed and by +0.04% when stretched, so d ln m/d ln V is 0.02. The net moment doesn't change.", "The remaining notes are on the crystal's structure and ground state.", "The magnetic order is undecided, since the lowest states are too close to rank with confidence.", "The ground state's Fermi level lies about 0.1 eV above a gap of about 1.0 eV, with 1 electron between them for every 13 atoms."]}, "run_times": {"this_property": ["r²SCAN relaxation in a fixed cell, 9 runs (13 atoms, 567 k-points, spin-polarised): from 34 s (1 step) to 84 s (5 steps) on 16 vCPUs (AMD EPYC), summing to 9.7 min."]}}